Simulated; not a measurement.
{"formula": "ZnGa4Sn", "space_group": "P6/mmm", "property": "relaxed structure and formation energy", "method": {"name": "r²SCAN", "program": "dft", "known_error": "On alloys and other crystals with few anions or none in our tests, it missed measured formation enthalpies by 0.05 eV per atom and volumes by 1.5% on average. Its competing phases and elements may have used any of our builds. Put on one zero, their energies agreed within 0.13 meV per atom in nine of ten, but about one magnetic run in fifty ended in another state."}, "notes": ["The values with spin–orbit coupling rest on a further run, with no atom moved. All the others leave it out.", "The hull is built from a list of measured and predicted phases of these elements, in the same method. Most of those were relaxed by a learned potential and then loosely by DFT, which in a few left the potential's cell as it was.", "The states at the Fermi level are averaged over about 0.1 eV.", "The formation energy is relative to hcp Zn, α-Ga and grey Sn.", "Our list of phases has no other structure of this formula, so none was compared.", "r²SCAN puts grey tin, the reference for Sn, about 0.1 eV per atom too far below white tin, the metal (against the real difference in Mehl et al., arXiv:2010.07168). So a metal's formation energy can be about 0.1 eV too high for each Sn atom, as our fit to measured intermetallics also finds, with a wide scatter. That changes its energy above the hull only where elemental Sn is a competing phase."], "caution": "Some of these results are doubtful; see the notes after them.", "structure": {"cell": {"a": 4.483, "c": 6.786}, "sites": [["Zn", "1a", 0, 0, 0], ["Ga", "4h", "1/3", "2/3", 0.2127], ["Sn", "1b", 0, 0, 0.5]], "relaxed_in": "r²SCAN", "before_relaxation": {"source": "a calculated one from the Alexandria database", "space_group": "P6/mmm", "cell": {"a": 4.939, "c": 5.746}, "sites": [["Zn", "1a", 0, 0, 0], ["Ga", "4h", "1/3", "2/3", 0.2427], ["Sn", "1b", 0, 0, 0.5]]}}, "values": {"formation_energy_eV_per_atom": 0.206, "energy_above_hull_meV_per_atom": 206, "cohesive_energy_eV_per_atom": 2.48, "band_gap_eV": 0.0, "states_at_fermi_level_per_eV_per_atom": 0.42, "unenhanced_sommerfeld_coefficient_mJ_per_K2_per_mol_of_atoms": 1.0, "density_g_per_cm3": 6.51, "volume_Å3_per_atom": 19.69, "magnetic_order": "none", "formation_energy_with_spin_orbit_eV_per_atom": 0.208, "band_gap_with_spin_orbit_eV": 0.0, "states_at_fermi_level_with_spin_orbit_per_eV_per_atom": 0.42, "dimensions_of_bonding": 3, "is_polar": false, "nearest_neighbours_Å": {"Ga–Ga": 2.59, "Zn–Ga": 2.96, "Ga–Sn": 3.24}, "neighbours": {"Zn": "12 Ga at 2.96 Å and 2 Sn at 3.39 Å", "Ga": "4 Ga (3 at 2.59 and 1 at 2.89 Å), 3 Zn at 2.96 Å and 3 Sn at 3.24 Å", "Sn": "12 Ga at 3.24 Å and 2 Zn at 3.39 Å"}, "lowest_mixture_of_other_formulas": [{"formula": "Ga", "share_of_atoms": 0.667}, {"formula": "Sn", "share_of_atoms": 0.167}, {"formula": "Zn", "share_of_atoms": 0.167}], "energy_above_that_mixture_meV_per_atom": 206}, "notes_on_the_results": {"notes": ["DFT reaches this structure both by itself and after a learned potential has taken the relaxation's first steps. No distortion of lower symmetry was looked for, except any that an order of spins or orbitals brings, so the crystal may be unstable against one.", "The crystal's relaxation moved far from the starting structure.", "No moments survive from a start with parallel spins."]}, "run_times": {"relaxation_and_ground_state": ["The learned potential PET-MAD, first guess at the structure, which DFT may not use (6 atoms): 12 s on 4 vCPUs (Intel Xeon).", "r²SCAN single point, 4 runs (6 atoms): from 3 s (384 k-points, light settings) to 8 s (100 k-points, spin-polarised) on 4 vCPUs (AMD EPYC), summing to 21 s.", "r²SCAN relaxation, 5 runs (6 atoms): from 5 s (180 k-points, 4 steps) to 28 s (448 k-points, 14 steps) on 4 vCPUs (AMD EPYC), summing to 56 s.", "r²SCAN relaxation (6 atoms, 968 k-points, 11 steps): 8 s on 16 vCPUs (AMD EPYC).", "r²SCAN single point with band energies (6 atoms, 486 k-points, bands at 174 k-points): 11 s on 4 vCPUs (AMD EPYC).", "r²SCAN single point with density of states (6 atoms, 245 k-points, 1,960-point k-mesh for the density of states): 7 s on 4 vCPUs (AMD EPYC).", "r²SCAN+SOC single point with density of states (6 atoms, 245 k-points, 1,960-point k-mesh for the density of states): 12 s on 16 vCPUs (AMD EPYC).", "Together these used 12 vCPU-minutes."]}}